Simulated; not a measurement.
{"formula": "SrPtAl11", "space_group": "C2/m", "property": "relaxed structure and formation energy", "method": {"name": "r²SCAN", "program": "dft", "known_error": "On alloys and other crystals with few anions or none in our tests, it missed measured formation enthalpies by 0.05 eV per atom and volumes by 1.5% on average. Its competing phases and elements may have used any of our builds. Put on one zero, their energies agreed within 0.13 meV per atom in nine of ten, but about one magnetic run in fifty ended in another state."}, "notes": ["A learned potential took the relaxation's first steps, and DFT finished it. No distortion of lower symmetry was looked for, except any that an order of spins or orbitals brings, so the crystal may be unstable against one.", "The values with spin–orbit coupling rest on a further run, with no atom moved. All the others leave it out.", "The hull is built from a list of measured and predicted phases of these elements, in the same method. Most of those were relaxed by a learned potential and then loosely by DFT, which in a few left the potential's cell as it was.", "In our tests the cohesive energies of 22 transition metals missed by 0.4 eV per atom on average, and a compound carries its elements' errors in proportion.", "The states at the Fermi level are averaged over about 0.1 eV.", "A label such as Al1 counts that element's sites, in the structure's order.", "The formation energy is relative to fcc Sr (ferromagnetic in r²SCAN, unlike the real metal; the moments lower that metal by about 8 meV per Sr atom), fcc Pt and fcc Al.", "Our list of phases has no other structure of this formula, so none was compared."], "structure": {"cell": {"a": 5.208, "b": 12.859, "c": 7.242, "beta": 109.73}, "sites": [["Sr", "2a", 0, 0, 0], ["Pt", "2d", 0, 0.5, 0.5], ["Al", "2c", 0, 0, 0.5], ["Al", "4e", 0.25, 0.25, 0], ["Al", "8j", 0.1116, 0.3883, 0.2324], ["Al", "8j", 0.172, 0.1775, 0.3569]], "relaxed_in": "r²SCAN", "before_relaxation": {"source": "a calculated one from the Alexandria database", "space_group": "C2/m", "cell": {"a": 5.229, "b": 12.857, "c": 7.372, "beta": 108.96}, "sites": [["Sr", "2a", 0, 0, 0], ["Pt", "2d", 0, 0.5, 0.5], ["Al", "2c", 0, 0, 0.5], ["Al", "4e", 0.25, 0.25, 0], ["Al", "8j", 0.1128, 0.3888, 0.2321], ["Al", "8j", 0.1742, 0.1768, 0.358]]}}, "values": {"formation_energy_eV_per_atom": -0.254, "energy_above_hull_meV_per_atom": 78, "cohesive_energy_eV_per_atom": 3.87, "band_gap_eV": 0.0, "states_at_fermi_level_per_eV_per_atom": 0.34, "unenhanced_sommerfeld_coefficient_mJ_per_K2_per_mol_of_atoms": 0.81, "density_g_per_cm3": 4.22, "volume_Å3_per_atom": 17.56, "magnetic_order": "none", "formation_energy_with_spin_orbit_eV_per_atom": -0.251, "band_gap_with_spin_orbit_eV": 0.0, "states_at_fermi_level_with_spin_orbit_per_eV_per_atom": 0.34, "dimensions_of_bonding": 3, "is_polar": false, "nearest_neighbours_Å": {"Al–Al": 2.6, "Pt–Al": 2.6, "Sr–Al": 3.34}, "neighbours": {"Sr": "18 Al at 3.34 to 3.62 Å and 2 Pt at 3.68 Å", "Pt": "10 Al (2 at 2.60, 4 at 2.63 and 4 at 2.83 Å) and 2 Sr at 3.68 Å [icosahedron]", "Al1": "2 Pt at 2.60 Å, 8 Al (4 at 2.70 and 4 at 2.78 Å) and 2 Sr at 3.62 Å [icosahedron]", "Al2": "10 Al at 2.60 to 2.92 Å and 2 Sr at 3.47 Å [icosahedron]", "Al3": "1 Pt at 2.63 Å, 9 Al at 2.70 to 3.17 Å and 2 Sr at 3.36 and 3.38 Å [distorted icosahedron]", "Al4": "12 Al at 2.70 to 3.34 Å, 1 Pt at 2.83 Å and 1 Sr at 3.34 Å"}, "lowest_mixture_of_other_formulas": [{"formula": "SrPtAl6", "space_group": "P4/mmm", "share_of_atoms": 0.615, "formation_energy_eV_per_atom": -0.541, "structure_is_from": "OQMD"}, {"formula": "Al", "share_of_atoms": 0.385}], "energy_above_that_mixture_meV_per_atom": 78}, "notes_on_the_results": {"notes": ["No moments survive from a start with parallel spins."]}, "run_times": {"relaxation_and_ground_state": ["The learned potential PET-MAD, first guess at the structure, which DFT may not use (13 atoms): 13 s on 4 vCPUs (AMD EPYC).", "r²SCAN single point, 2 runs (13 atoms): 11 s (160 k-points, light settings) and 17 s (48 k-points, spin-polarised) on 4 vCPUs.", "r²SCAN single point, 2 runs (13 atoms): 8 s (160 k-points, spin-polarised, light settings) and 10 s (384 k-points) on 16 vCPUs (AMD EPYC).", "r²SCAN relaxation, 2 runs (13 atoms): 13 s (192 k-points, 7 steps) and 19 s (384 k-points, 6 steps) on 16 vCPUs.", "r²SCAN single point with band energies (13 atoms, 240 k-points, bands at 294 k-points): 15 s on 16 vCPUs (AMD EPYC).", "r²SCAN single point with density of states (13 atoms, 81 k-points, 648-point k-mesh for the density of states): 8 s on 16 vCPUs (AMD EPYC).", "r²SCAN+SOC single point with density of states (13 atoms, 81 k-points, 648-point k-mesh for the density of states): 16 s on 16 vCPUs (AMD EPYC).", "Together these used 26 vCPU-minutes."]}}